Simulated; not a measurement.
{"formula": "KEuPSe4", "space_group": "P2_1/m", "property": "relaxed structure and ground state", "method": {"name": "revPBE+D3", "program": "dft", "in_general": "The crystal is relaxed with density functional theory in a plane-wave PAW code, using revPBE+D3, with spin. That is revPBE, a GGA functional, with the D3(BJ) correction for dispersion forces. DFT starts from a learned potential's guess (PET-MAD or PET-OMat) where that lies near the starting structure, and from the starting structure too where the guess goes far. A few collinear magnetic orders are tried wherever a moment survives, and the relaxation keeps the starting symmetry unless such an order lowers it. All this is at 0 K, for perfectly ordered crystals, without zero-point energy, spin–orbit coupling or a Hubbard U.", "caveats": ["The ground state's runs didn't search the filling of the open d or f shell, so a state of lower energy, perhaps with a gap, may have been missed."]}, "notes": ["Eu's 4f electrons are in the valence. Functionals often place such levels poorly, and we haven't tested revPBE+D3 on them."], "values": {"volume_Å3_per_atom": 27.37, "density_g_per_cm3": 4.66, "formation_energy_eV_per_atom": -0.99, "band_gap_eV": 0.0, "magnetic_order": "antiferromagnetic", "net_spin_moment_μB_per_formula_unit": 0.0, "largest_atomic_spin_moment_μB": 6.75}, "structure": {"cell": {"a": 6.634, "b": 6.817, "c": 8.96, "beta": 108.97}, "sites": [["K", "2e", 0.2207, 0.25, 0.4255], ["Eu", "2e", 0.2754, 0.25, 0.9539], ["P", "2e", 0.695, 0.25, 0.8008], ["Se", "2e", 0.8787, 0.25, 0.0589], ["Se", "2e", 0.9005, 0.25, 0.6498], ["Se", "4f", 0.4787, 0.5097, 0.7541]], "relaxed_in": "revPBE+D3", "starting_structure": "a measured one from the Crystallography Open Database", "before_relaxation": {"space_group": "P2_1/m", "cell": {"a": 6.847, "b": 6.952, "c": 9.044, "beta": 107.68}, "sites": [["K", "2e", 0.2265, 0.25, 0.4305], ["Eu", "2e", 0.2713, 0.25, 0.9525], ["P", "2e", 0.6985, 0.25, 0.8037], ["Se", "2e", 0.8702, 0.25, 0.0529], ["Se", "2e", 0.9007, 0.25, 0.655], ["Se", "4f", 0.4951, 0.5018, 0.7558]]}}, "measured": ["Measured at 173 K: a = 6.847 Å, b = 6.952 Å, c = 9.044 Å and β = 107.68° (Aitken et al., Inorganic Chemistry, 2000; COD 4320829). The relaxed volume is 6.6% smaller. In the measured cell, the relaxed fractional coordinates put every atom within 0.13 Å of its measured place."], "notes_on_the_results": {"notes": ["Relaxed KEuPSe₄: space group P2_1/m, 14 atoms in the primitive cell, 27.37 Å³ per atom, 4.66 g/cm³", "Neighbours: K has 8 Se at 3.33 to 3.52 Å. Eu has 8 Se (6 at 3.03 to 3.12 and 2 at 3.55 Å) [1 more Se at 3.80 Å]. P has 4 Se (1 at 2.21, 2 at 2.23 and 1 at 2.24 Å). Se1 has 1 P at 2.24 Å, 3 Eu (1 at 3.07 and 2 at 3.55 Å) and 1 K at 3.33 Å. Se2 has 1 P at 2.21 Å, 1 Eu at 3.03 Å and 3 K (1 at 3.37 and 2 at 3.52 Å). Se3 has 1 P at 2.23 Å, 2 Eu at 3.07 and 3.12 Å and 2 K at 3.37 and 3.38 Å. The shortest Eu–P distance is 3.48 Å and K–P 3.79 Å.", "DFT ends in this structure both from the starting structure and from a learned potential's guess.", "Formation energy: −0.990 eV per atom, from bcc K (space group Im-3m), bcc Eu (space group Im-3m, antiferromagnetic in revPBE+D3), black P (space group Cmce; measured enthalpies usually start from red P or else from white P, which lies higher) and trigonal Se (space group P3_121).", "Magnetism: undecided, since the lowest states are too close to rank with confidence. One has a net moment of 6.9 μB per formula unit, and the results here are for another, which is antiferromagnetic, with no net moment. Spins are parallel out to 4.43 Å, and opposed in all of the Eu–Eu pairs at 5.25 Å and in all at 6.63 Å. The spins form (100) layers 2.8 to 3.5 Å apart, two up and two down. The pairs that Se bridges at over 140° are Eu–Se–Eu at 6.63 Å (150°), all opposed; and Eu–Se–Eu at 6.82 Å (148°), all parallel. The moments within atomic spheres, whose radii are about 0.4 of each atom's shortest bond and so grow with it, are Eu ±6.75 μB.", "This is the lowest state found from ten collinear starts. On the structure relaxed from parallel spins, rougher runs with fewer k-points give the states these energies in meV per Eu, by the share of Eu–Eu pairs that are opposed: this order (none at 4.43 Å, all at 5.25 Å, all at 6.63 Å, none at 6.82 Å and all at 8.47 Å), −0.7; none at 4.43 Å, all at 5.25 Å, all at 6.63 Å, none at 6.82 Å and none at 8.47 Å, −0.4; parallel, 0; half at 4.43 Å, half at 5.25 Å, all at 6.63 Å, all at 6.82 Å and half at 8.47 Å, +0.4. With the full k-points, and relaxed only where that promised a gain, this state lies 0.4 meV per Eu below parallel spins. Relaxing this order promised next to no gain, so its structure is the one to which the parallel start relaxed. The list leaves out further states, from +0.5 up.", "Band gap (revPBE+D3): none, or under 0.05 eV, as the valence and conduction bands touch or nearly do. The density of states at the Fermi level, averaged over about 0.1 eV, is 0.42 per eV per atom."]}, "run_times": {"this_calculation": ["revPBE+D3 single point, 2 runs (14 atoms, 24 k-points, spin-polarised): 31 to 32 s each on 4 vCPUs (AMD EPYC).", "revPBE+D3 single point, 15 runs (spin-polarised): from 7 s (14 atoms, 90 k-points, light settings) to 39 s (28 atoms, 48 k-points, light settings) on 16 vCPUs, summing to 5.2 min.", "revPBE+D3 relaxation, 2 runs (14 atoms, spin-polarised): 20 s (36 k-points, 6 steps) and 43 s (96 k-points, 8 steps) on 16 vCPUs (AMD EPYC).", "revPBE+D3 single point with band energies (28 atoms, 120 k-points, bands at 120 k-points, spin-polarised): 5.2 min on 16 vCPUs (AMD EPYC).", "s-dftd3, D3 dispersion energies at several volumes (14 atoms): 1 s on 4 vCPUs (Intel Xeon).", "Together these used 3.1 vCPU-hours."]}}